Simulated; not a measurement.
{"formula": "GaAlTe3", "space_group": "Cc", "property": "point defect", "of": {"defect": "Te on Ga's site"}, "method": {"name": "HSE06 supercell at one k-point, with the atoms held where r²SCAN+rVV10 left them after a search in PBEsol, and corrected for its size", "program": "VASP 6.6.1, with our DFT code for the band gap and the permittivities, and pydefect 0.10.1 for the correction", "known_error": "This sort of defect wasn't checked systematically, but donors' levels deeper than 0.1 eV were 0.3 eV from measured ones on average, and anion vacancies' 0.5 eV; it binds localised holes less deeply than our study in r²SCAN, by up to 2 eV in the widest gaps."}, "notes": ["Charges from +3 to −3 were calculated, in a supercell of 50 atoms whose images lie 11.7 Å apart. There, at one mean-value k-point, away from Γ, VASP relaxed 31 defect structures with PBEsol, and then, with r²SCAN+rVV10, the best at each charge that the defect held. A relaxation stops, often at its first step in the second functional, once it is predicted to gain under 4 meV more in the first or 8 meV in the second, and that gain is counted. One that runs out of steps may have up to 50 meV left. The size correction (after Kumagai and Oba) uses a static permittivity of 10.7 to 13.4 by axis.", "Only the nearest neighbours are listed, so longer bonds may be left out.", "The remaining notes are on the crystal's structure and ground state.", "Without spin–orbit coupling, a narrow gap in r²SCAN+rVV10 of a compound of Sb, Te, Hg or Tl can be too wide as well as too narrow.", "With spin–orbit coupling a gap in r²SCAN+rVV10 is usually too narrow, so it needn't be nearer the real one than the gap without."], "caution": "Some of these results are doubtful; see the notes after them.", "values": {"host_band_gap_eV": 1.4, "stable_charges": [3, 1, 0, -1, -2, -3], "further_charges_may_be_stable": true, "transition_levels": [{"charges": "+3/+1", "above_valence_band_eV": 0.1, "below_conduction_band_eV": 1.3}, {"charges": "+1/0", "above_valence_band_eV": 0.44, "below_conduction_band_eV": 0.97}, {"charges": "0/-1", "above_valence_band_eV": 0.51, "below_conduction_band_eV": 0.89}, {"charges": "-1/-2", "above_valence_band_eV": 1.35, "below_conduction_band_eV": 0.05}, {"charges": "-2/-3", "above_valence_band_eV": 1.39, "below_conduction_band_eV": 0.01}]}, "structure": {"cell": {"a": 7.243, "b": 12.686, "c": 7.218, "beta": 108.55}, "sites": [["Ga", "4a", 0, 0.2505, 0], ["Al", "4a", 0.0284, 0.0866, 0.5042], ["Te", "4a", 0.3623, 0.4225, 0.6183], ["Te", "4a", 0.3894, 0.2375, 0.1119], ["Te", "4a", 0.3994, 0.083, 0.6456]], "relaxed_in": "r²SCAN+rVV10", "starting_structure": "a calculated one, made by putting other elements into a structure from the Materials Project or the Crystallography Open Database and relaxing it with the learned potential PET-OMat"}, "ground_state": {"method": "r²SCAN+rVV10", "program": "our DFT code", "energy_above_hull_meV_per_atom": 2, "magnetic_order": "none"}, "notes_on_the_results": {"notes": ["VASP then ran HSE06 on eight of the defect's structures and on the perfect cell, with the atoms held. Those are the states that were stable in r²SCAN or might become so, and the hybrid hasn't tested any other charge. The valence-band top is the perfect cell's highest level, moved by r²SCAN's step from its k-point to the true top, and the gap of 1.4 eV is HSE06's by our DFT code. These values leave out spin–orbit coupling, which narrows the ground state's gap by 0.15 eV.", "As the Fermi level rises through the gap, the defect's charge goes from +3 to +1, then 0, then −1, then −2, then −3. (+3/+1) lies 0.10 eV above the valence-band top and 1.30 eV below the conduction-band bottom. It takes more than one electron at once, but there the charge +2 lies 0.03 eV higher, so near that a negative U isn't shown. (+1/0) lies 0.44 eV above the valence-band top and 0.97 eV below the conduction-band bottom. (0/−1) lies 0.51 eV above the valence-band top and 0.89 eV below the conduction-band bottom. (−1/−2) lies 1.35 eV above the valence-band top and 0.05 eV below the conduction-band bottom. (−2/−3) lies 1.39 eV above the valence-band top and 0.01 eV below the conduction-band bottom.", "Counting from the valence-band top, the study from r²SCAN+rVV10's energies, in the same gap, has (+1/0) unsettled at 0.40 eV; (0/−1) at 0.61 eV; (−1/−2) at 1.25 eV; (−2/−3) at 1.38 eV. That study's energy at a charge of 0 isn't plain r²SCAN's, whose self-interaction tends to spread a carrier. The trapped hole's energy is taken from its orbital, as calculated in the same structure without that carrier.", "At a charge of +3, it has 4 Te at 2.81 to 3.32 Å, where Ga had 4 Te at 2.57 to 2.68 Å, and one Te atom has moved 0.8 Å away from the defect's site, and two Te have formed a bond of 2.88 Å. At a charge of +1, it has 4 Te at 2.84 to 3.20 Å, where Ga had 4 Te at 2.57 to 2.68 Å, and lies 0.3 Å off the site, and two Te have formed a bond of 3.14 Å. At a charge of 0, with one unpaired electron and 82% of the atoms' spin on two Te, it has 3 Te at 2.80 to 3.07 Å, where Ga had 4 Te at 2.57 to 2.68 Å (of which 1 Te is now 3.42 Å away), and lies 0.6 Å off the site. At a charge of −1, it has 3 Te at 2.80 to 3.09 Å and 1 Al at 3.02 Å, where Ga had 4 Te at 2.57 to 2.68 Å (of which 1 Te is now 3.79 Å away), and lies 1.0 Å off the site, and one Te atom has moved 0.8 Å away from the defect's site, and two Te have formed a bond of 3.27 Å. At a charge of −2, with one unpaired electron and 78% of the atoms' spin on three Te, it has 1 Al at 2.76 Å and 2 Te at 2.78 to 3.04 Å, where Ga had 4 Te at 2.57 to 2.68 Å (of which 2 Te are now 3.39 to 3.79 Å away), and lies 1.4 Å off the site, and one Te atom has moved 1.1 Å away from the defect's site, and two Te have formed a bond of 3.12 Å.", "With self-interaction taken out, the study in r²SCAN traps a hole 0.61 eV from the valence-band top, at a charge of 0. Methods can differ by half an eV or more on such a carrier, even on one structure.", "That near the valence-band top, and at so high a charge, (+3/+1) may not lie in the gap at all, given the error of the correction for the cell's size. That near the conduction-band bottom, and at so high a charge, (−1/−2) and (−2/−3) may not lie in the gap at all, given the error of the correction for the cell's size.", "The charges 0 and −2 are stable by 0.04 eV at most, which is within this method's error, so they may not all be stable."]}, "run_times": {"this_property": ["Our DFT code, r²SCAN single point, 2 runs (10 atoms): 13 s (36 k-points) and 28 s (5×5×5 k-mesh) on 4 vCPUs.", "Our DFT code, r²SCAN single point with band energies (10 atoms, 36 k-points, bands at 79 k-points): 13 s on 16 vCPUs (AMD EPYC).", "Our DFT code, r²SCAN single point with band energies, 3 runs (10 atoms, 36 k-points): from 18 s (bands at 10 k-points) to 29 s (bands at 45 k-points) on 4 vCPUs (AMD EPYC), summing to 69 s.", "Our DFT code, HSE06 single point with band energies (10 atoms, 60 k-points, bands at 4 k-points): 3.8 min on 16 vCPUs (Intel Xeon).", "Our DFT code, r²SCAN single point with band energies (10 atoms, 4×4×4 k-mesh, bands at 4 k-points): 19 s on 4 vCPUs (Intel Xeon).", "Our DFT code, r²SCAN DFPT Γ-point phonons, permittivity and Born charges with their ground state (10 atoms, 80 k-points, 7×7×7 k-mesh for the density and further k-points of its own for the field's response): 6.0 min on 16 vCPUs (Intel Xeon).", "pydefect, finite-size charge corrections, 44 runs: 1 to 3 s each on 4 vCPUs, summing to 98 s.", "Its runs, timed or not, include those on the perfect crystal, and the semilocal search for the defect's structures."]}}